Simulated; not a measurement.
{"material": "amorphous SiO₂/largely crystalline HfO₂ with an oxide layer of 75% Ga and 25% Sn", "family": "dipole layers between amorphous silica and largely crystalline hafnia", "design": {"dopant": "Ga", "codopant": "Sn", "share": 25}, "added_cations_1e14_per_cm2": {"Ga": 5.44, "Sn": 1.81}, "method": "Learned potentials made this structure. NEP89 quenched the two films, and PET-MAD relaxed them, and then, with every mass set to 25 u, melted the middle of the stack at 5000 K, held it at 3200 K for 4.5 ps, cooled it to 1400 K in 9 ps and then to 100 K, and relaxed it. r²SCAN at 500 eV (PAW, Γ point, dipole correction) then relaxed it for up to 12 steps, towards 0.12 eV/Å. Atoms tagged 0 stayed where the potentials put them, and those tagged 2 moved as one body. The undoped stacks' and crystalline oxides' values were calculated beforehand in the DFT code, with the same PAW files. A threshold shift is the vacuum step of a blank, which is the same stack with a layer of HfO₂, less this stack's.", "check_against_measurements": "This method missed its check: for six elements, differences between mean shifts were 0.32 V off, where 0.25 was allowed and predicting no change gives 0.44. That supports a large change's direction, and not its size. The other quantities are unchecked. No measured shift was compared for Ga. No measured shift was compared for Sn.", "limits": "There is no silicon channel, gate metal or fixed charge, and the layer was put at the interface by hand. The potentials have no explicit long-range electrostatics. PET-MAD's energies favour large dipoles more than r²SCAN's do, so it probably exaggerates differences between layers. The slab's free faces can set its gap. The melt's height is fixed by an assumed volume for each oxide, which the added thickness mostly repeats.", "note": "This is one small glass. Its step scatters from glass to glass by 0.6 to 1.2 V, depending on the layer, so only the mean of many is a prediction. A state's shares are as the DFT code divides it among the atoms, and another division would give other shares.", "zero_of_the_shifts": "The blank only adds HfO₂ to HfO₂, which should shift nothing, yet its vacuum step lies 0.26 ± 0.05 V from that of the stack with no layer, for an unknown cause. So the zero of these shifts is unsure by about that much, and those from the blank were mostly more negative than the measured ones.", "threshold_shift_of_all_cells_V": {"mean": 0.078, "standard_error": 0.067, "cells": 119, "mean_from_the_stack_with_no_layer": 0.344}, "r2SCAN": {"vacuum_step_hafnia_less_silica_eV": -0.282, "slab_gap_eV": 1.988, "highest_filled_state_shares": {"O": 0.95, "Si": 0.0, "Hf": 0.05, "Ga": 0.0, "Sn": 0.0}, "lowest_empty_state_shares": {"O": 0.56, "Si": 0.06, "Hf": 0.01, "Ga": 0.04, "Sn": 0.33}, "threshold_shift_V": -1.646, "largest_force_left_eV_per_angstrom": 0.111, "dopants": {"Ga": {"effective_coordination_number": 4.3, "oxygen_bond_angstrom": 1.907, "share_of_its_oxygens_on_Si": 0.27, "share_of_its_oxygens_on_Hf": 0.77}, "Sn": {"effective_coordination_number": 4.82, "oxygen_bond_angstrom": 2.049, "share_of_its_oxygens_on_Si": 0.3, "share_of_its_oxygens_on_Hf": 0.7}}, "Si_O_Si_bridges": 43, "oxygens_on_one_Si": 10, "O_O_bonds": 0}, "structure_from_the_learned_potentials": {"cell_angstrom": [10.5, 10.5, 28.0], "elements": "O O O O Si O O Si Si Si O O Si O O O O Si Si O O O O O Si Si O Si O O O O O Si Si Si O Si Si Si Si O O O O O O Si O O O O O O O O O O Si Si Si O O Si O O Si O O O Si O O O O O Hf O O Hf O O O O Hf O O O O O O O Hf O Hf O Hf O O Hf O O Hf Hf Hf Hf O Hf Hf O O Hf O O Hf O O O O O O Hf Hf O Hf O O O O O Hf Hf Hf O O Hf O Hf O O Hf O O O O O Ga O O Ga O O O O Sn Ga Ga O Ga Ga O O O Sn O", "tags": "101101000001100010010001011001010111111110001101100101011110111010010001211112222122122111112211122211121112211212122121211121121212222212211222111111111111111111111", "positions_angstrom": [[2.117, 5.996, 10.366], [8.428, 9.501, 7.156], [1.29, 2.469, 9.31], [7.662, 4.187, 11.146], [6.46, 1.243, 5.68], [7.973, 6.703, 11.118], [7.334, 5.438, 5.397], [0.918, 10.482, 6.194], [5.293, 10.36, 7.924], [8.407, 6.592, 5.855], [3.147, 2.494, 5.763], [10.048, 9.921, 14.026], [7.662, 8.258, 10.964], [2.041, 4.934, 5.733], [6.105, 4.55, 7.646], [6.341, 0.931, 7.272], [5.255, 0.201, 9.51], [0.314, 2.493, 8.007], [7.405, 8.448, 7.852], [1.862, 9.672, 9.788], [0.814, 1.424, 6.916], [8.409, 8.034, 5.025], [5.873, 8.886, 7.463], [4.642, 5.339, 9.775], [0.693, 5.272, 6.601], [4.717, 8.622, 12.026], [5.636, 1.786, 11.846], [3.574, 0.929, 5.808], [9.287, 2.164, 8.4], [5.347, 2.83, 9.541], [3.861, 0.274, 7.284], [3.743, 9.759, 11.459], [2.281, 0.068, 5.296], [0.531, 9.3, 8.969], [0.985, 9.138, 13.989], [8.843, 5.356, 11.193], [8.617, 9.128, 11.925], [0.757, 6.296, 9.434], [9.089, 1.226, 9.723], [8.546, 9.604, 13.503], [2.156, 9.978, 11.34], [7.872, 6.982, 7.347], [10.147, 10.115, 5.245], [5.003, 0.852, 5.01], [6.123, 8.584, 11.296], [0.165, 7.809, 9.501], [0.218, 3.897, 7.266], [5.953, 1.482, 10.223], [1.856, 1.048, 11.562], [9.927, 5.966, 5.83], [1.153, 6.205, 7.828], [2.109, 5.183, 14.365], [7.592, 0.254, 5.019], [1.363, 9.02, 12.373], [3.555, 4.084, 7.774], [7.528, 1.195, 10.094], [4.019, 7.162, 11.798], [6.926, 3.127, 14.004], [0.984, 2.232, 10.903], [6.264, 4.364, 6.015], [3.633, 5.789, 10.978], [9.846, 10.326, 9.398], [10.008, 5.36, 9.995], [4.898, 4.13, 8.687], [9.888, 1.891, 10.977], [6.743, 2.852, 5.565], [3.355, 4.049, 6.148], [1.348, 3.54, 11.748], [0.94, 9.397, 7.398], [4.732, 4.597, 5.459], [8.635, 9.6, 5.547], [7.715, 8.618, 9.403], [4.493, 9.57, 21.175], [2.994, 5.935, 17.187], [8.391, 9.165, 17.096], [4.61, 4.479, 15.565], [9.659, 4.489, 17.54], [7.262, 0.824, 22.934], [1.964, 9.568, 20.969], [0.722, 2.571, 22.557], [7.262, 7.826, 22.946], [5.938, 5.524, 13.672], [7.261, 4.319, 22.941], [4.818, 4.324, 22.983], [6.66, 4.759, 15.522], [4.818, 7.818, 22.986], [4.497, 2.573, 21.17], [8.516, 7.676, 19.422], [8.483, 6.15, 17.518], [5.775, 4.605, 18.718], [3.124, 4.407, 19.362], [10.365, 2.536, 17.381], [5.967, 2.571, 22.563], [9.74, 9.57, 21.178], [0.583, 4.217, 13.38], [2.899, 2.696, 17.405], [6.903, 2.636, 18.898], [4.82, 0.823, 22.986], [7.213, 6.079, 20.986], [5.965, 9.57, 22.567], [4.04, 4.666, 12.168], [0.697, 7.802, 19.165], [9.543, 0.636, 17.617], [0.716, 6.071, 22.559], [1.556, 2.644, 18.829], [1.795, 9.585, 18.841], [6.455, 6.603, 16.253], [3.379, 7.821, 21.454], [5.961, 6.072, 22.567], [3.35, 0.444, 19.366], [8.381, 1.182, 19.135], [8.626, 7.822, 21.468], [2.216, 9.989, 14.617], [7.211, 9.572, 20.982], [6.96, 6.365, 18.888], [4.496, 6.073, 21.167], [10.074, 4.325, 22.988], [8.361, 4.104, 19.116], [2.015, 7.824, 22.933], [5.079, 9.303, 13.482], [9.742, 6.074, 21.174], [1.897, 6.168, 18.881], [4.83, 9.591, 18.574], [5.84, 0.917, 18.289], [3.382, 4.322, 21.451], [5.697, 9.489, 16.523], [3.248, 9.433, 17.254], [1.968, 2.573, 20.969], [5.831, 7.905, 18.819], [2.015, 4.318, 22.926], [3.931, 9.338, 15.325], [3.384, 0.821, 21.452], [8.63, 4.323, 21.466], [10.075, 0.822, 22.986], [9.744, 2.575, 21.174], [0.72, 9.568, 22.558], [0.634, 4.478, 18.973], [8.632, 0.822, 21.463], [2.015, 0.819, 22.922], [3.205, 7.956, 19.363], [9.701, 7.81, 17.805], [1.966, 6.077, 20.973], [10.073, 7.819, 22.99], [7.217, 2.577, 20.98], [8.609, 4.105, 15.78], [0.801, 7.734, 14.762], [1.893, 6.559, 15.679], [0.48, 6.198, 17.038], [10.197, 2.676, 14.083], [7.099, 8.335, 16.049], [9.636, 5.273, 12.601], [0.681, 0.825, 19.062], [7.76, 8.499, 14.355], [6.275, 3.036, 16.886], [4.127, 4.232, 17.528], [4.034, 5.629, 14.176], [6.199, 1.126, 16.423], [0.332, 9.551, 17.36], [5.91, 0.638, 13.411], [8.545, 2.406, 14.75], [3.612, 7.35, 14.89], [5.029, 0.91, 14.981], [8.115, 1.228, 16.14], [6.099, 3.971, 12.37], [7.737, 0.546, 13.506]]}, "structure_after_r2SCAN": {"cell_angstrom": [10.5, 10.5, 28.0], "elements": "O O O O Si O O Si Si Si O O Si O O O O Si Si O O O O O Si Si O Si O O O O O Si Si Si O Si Si Si Si O O O O O O Si O O O O O O O O O O Si Si Si O O Si O O Si O O O Si O O O O O Hf O O Hf O O O O Hf O O O O O O O Hf O Hf O Hf O O Hf O O Hf Hf Hf Hf O Hf Hf O O Hf O O Hf O O O O O O Hf Hf O Hf O O O O O Hf Hf Hf O O Hf O Hf O O Hf O O O O O Ga O O Ga O O O O Sn Ga Ga O Ga Ga O O O Sn O", "tags": "101101000001100010010001011001010111111110001101100101011110111010010001211112222122122111112211122211121112211212122121211121121212222212211222111111111111111111111", "positions_angstrom": [[2.119, 5.984, 10.337], [8.428, 9.501, 7.156], [1.292, 2.469, 9.302], [7.649, 4.185, 11.054], [6.46, 1.243, 5.68], [8.037, 6.698, 11.101], [7.334, 5.438, 5.397], [0.918, 10.482, 6.194], [5.293, 10.36, 7.924], [8.407, 6.592, 5.855], [3.147, 2.494, 5.763], [9.985, 9.932, 13.951], [7.624, 8.22, 10.935], [2.041, 4.934, 5.733], [6.105, 4.55, 7.646], [6.341, 0.931, 7.272], [5.257, 0.189, 9.508], [0.314, 2.493, 8.007], [7.405, 8.448, 7.852], [1.855, 9.72, 9.733], [0.814, 1.424, 6.916], [8.409, 8.034, 5.025], [5.873, 8.886, 7.463], [4.648, 5.354, 9.751], [0.693, 5.272, 6.601], [4.692, 8.559, 11.995], [5.613, 1.792, 11.793], [3.574, 0.929, 5.808], [9.287, 2.164, 8.4], [5.337, 2.821, 9.51], [3.861, 0.274, 7.284], [3.706, 9.669, 11.407], [2.281, 0.068, 5.296], [0.516, 9.302, 8.961], [0.925, 9.166, 13.88], [8.852, 5.323, 11.15], [8.52, 9.177, 11.859], [0.757, 6.292, 9.427], [9.087, 1.217, 9.716], [8.482, 9.614, 13.442], [2.136, 9.978, 11.292], [7.872, 6.982, 7.347], [10.147, 10.115, 5.245], [5.003, 0.852, 5.01], [6.053, 8.413, 11.201], [0.177, 7.809, 9.499], [0.218, 3.897, 7.266], [5.952, 1.482, 10.195], [1.897, 1.055, 11.539], [9.927, 5.966, 5.83], [1.153, 6.205, 7.828], [2.114, 5.204, 14.239], [7.592, 0.254, 5.019], [1.261, 9.026, 12.259], [3.555, 4.084, 7.774], [7.526, 1.193, 10.077], [3.964, 7.095, 11.844], [6.903, 3.126, 13.903], [0.995, 2.224, 10.896], [6.264, 4.364, 6.015], [3.62, 5.749, 10.959], [9.82, 10.31, 9.38], [10.022, 5.339, 9.962], [4.898, 4.13, 8.687], [9.903, 1.862, 10.968], [6.743, 2.852, 5.565], [3.355, 4.049, 6.148], [1.346, 3.544, 11.728], [0.94, 9.397, 7.398], [4.732, 4.597, 5.459], [8.635, 9.6, 5.547], [7.713, 8.623, 9.391], [4.466, 9.573, 20.964], [3.0, 5.936, 17.005], [8.357, 9.158, 16.927], [4.624, 4.481, 15.395], [9.665, 4.479, 17.365], [7.235, 0.827, 22.724], [1.937, 9.572, 20.758], [0.695, 2.574, 22.346], [7.234, 7.83, 22.735], [5.97, 5.56, 13.563], [7.234, 4.322, 22.73], [4.791, 4.328, 22.772], [6.683, 4.788, 15.431], [4.791, 7.822, 22.775], [4.47, 2.576, 20.959], [8.508, 7.636, 19.194], [8.452, 6.123, 17.248], [5.76, 4.614, 18.527], [3.11, 4.385, 19.148], [10.37, 2.533, 17.183], [5.94, 2.574, 22.353], [9.713, 9.573, 20.967], [0.562, 4.173, 13.368], [2.883, 2.691, 17.176], [6.886, 2.636, 18.727], [4.793, 0.826, 22.775], [7.186, 6.082, 20.775], [5.938, 9.573, 22.356], [4.046, 4.599, 12.103], [0.676, 7.787, 18.938], [9.532, 0.638, 17.442], [0.689, 6.074, 22.349], [1.554, 2.625, 18.619], [1.747, 9.584, 18.647], [6.344, 6.623, 16.182], [3.352, 7.824, 21.244], [5.934, 6.075, 22.356], [3.298, 0.472, 19.165], [8.363, 1.187, 18.945], [8.599, 7.826, 21.257], [2.168, 10.033, 14.45], [7.184, 9.575, 20.771], [6.937, 6.371, 18.662], [4.468, 6.076, 20.956], [10.047, 4.328, 22.777], [8.352, 4.109, 18.907], [1.988, 7.827, 22.722], [5.102, 9.304, 13.398], [9.715, 6.078, 20.963], [1.884, 6.164, 18.687], [4.784, 9.582, 18.446], [5.787, 0.946, 18.16], [3.354, 4.325, 21.241], [5.656, 9.538, 16.393], [3.202, 9.453, 17.09], [1.941, 2.576, 20.758], [5.827, 7.924, 18.658], [1.988, 4.321, 22.715], [3.87, 9.397, 15.202], [3.356, 0.824, 21.241], [8.602, 4.326, 21.256], [10.048, 0.826, 22.775], [9.717, 2.578, 20.963], [0.693, 9.572, 22.348], [0.634, 4.468, 18.775], [8.605, 0.825, 21.253], [1.988, 0.822, 22.712], [3.193, 7.974, 19.152], [9.677, 7.794, 17.579], [1.938, 6.08, 20.762], [10.046, 7.822, 22.779], [7.19, 2.58, 20.769], [8.62, 4.082, 15.592], [0.77, 7.757, 14.642], [1.889, 6.586, 15.528], [0.472, 6.174, 16.838], [10.203, 2.586, 13.987], [7.02, 8.34, 15.947], [9.616, 5.203, 12.568], [0.641, 0.822, 18.867], [7.704, 8.481, 14.256], [6.243, 3.045, 16.707], [4.12, 4.216, 17.338], [4.044, 5.676, 14.073], [6.146, 1.127, 16.297], [0.304, 9.544, 17.154], [5.861, 0.655, 13.332], [8.522, 2.376, 14.613], [3.589, 7.403, 14.759], [4.943, 0.937, 14.868], [8.061, 1.242, 16.027], [6.1, 3.987, 12.298], [7.683, 0.559, 13.453]]}, "run_times": ["melt and quench of 2 cells with the learned potential PET-MAD, 64 runs (165 atoms): 4,170 to 7,216 s each on 4 vCPUs (AMD EPYC).", "r²SCAN relaxation, 128 runs (165 atoms): 129 to 1,462 s each on 16 vCPUs (AMD EPYC, Intel Xeon).", "HSE06 single point, 4 runs (165 atoms): 573 to 1,313 s each on 16 vCPUs (AMD EPYC, Intel Xeon)."]}